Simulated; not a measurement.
{"formula": "TiNi9Si2", "space_group": "P4/mmm", "property": "optical response and colour of a metal", "method": {"name": "r²SCAN", "program": "dft", "known_error": "In our tests on 21 metals, its reflectance near 633 nm missed the measured one by 4 percentage points in the median, but by 19 to 28 in copper, TiN and AuAl₂, and in an earlier test by 38 in VN."}, "notes": ["The spectrum is that of independent particles, without local fields or spin–orbit coupling. The free electrons' damping isn't calculated, but taken as 0.1 eV. The transitions between bands are smeared by 0.1 eV, and their lifetimes, which would smooth peaks and dips, are left out.", "A reflectance is a flat surface's at normal incidence, and the colour is that of its mirror reflection in daylight. They and ε are means over polarisations. The film is free-standing and has that mean ε, and the sunlight is AM1.5G. The sphere is far smaller than the wavelength, and a value for a range is a mean over photon energy.", "The lowest plasmon is taken as the first energy at which ε₁ rises through zero with an ε₂ under 2, or under 5 if that zero is sharp. The strongest peak of energy loss can lie far higher. Over 8 eV ε₁ often grazes zero, so the plasmon can be many eV wide, and another zero could have counted. Its energy hasn't been tested against measurement."], "values": {"unscreened_plasma_energy_of_free_electrons_eV": 2.18, "polarisation_of_plasmon_and_onset": "none, as they are those of the mean ε", "lowest_plasmon_eV": 18.46, "interband_onset_eV": null, "reflectance_percent": {"450 nm": 60, "550 nm": 61, "633 nm": 68, "650 nm": 68}, "permittivity_at_633_nm": {"ε1": -11, "ε2": 31}, "interband_ε2": {"0.5 eV": 32, "0.75 eV": 49, "1 eV": 56, "1.25 eV": 55, "1.5 eV": 56, "2 eV": 29, "3 eV": 14, "5 eV": 8.7}, "plasmonic_quality_−ε1/ε2_at_633_nm": 0.35, "colour_CIELAB": {"L*": 83, "a*": 2, "b*": 2, "C*": 3}, "sunlight_absorbed_by_an_opaque_piece_percent": 36, "daylight_through_a_10_nm_film_percent": 16, "width_of_hyperbolic_range_eV": 0.0, "absorption_of_a_small_sphere_in_water_um2_per_um3": {"400 to 700 nm": 13, "700 to 1350 nm": 2.5}, "mean_interband_ε2_from_800_to_2500_nm": 52}, "structure": {"cell": {"a": 3.511, "c": 10.436}, "sites": [["Ti", "1a", 0, 0, 0], ["Ni", "1c", 0.5, 0.5, 0], ["Ni", "2e", 0, 0.5, 0.5], ["Ni", "2h", 0.5, 0.5, 0.3376], ["Ni", "4i", 0, 0.5, 0.1739], ["Si", "2g", 0, 0, 0.336]], "relaxed_in": "r²SCAN", "starting_structure": "a calculated one from the Alexandria database"}, "ground_state": {"method": "r²SCAN", "program": "dft", "energy_above_hull_meV_per_atom": 6, "magnetic_order": "none"}, "notes_on_the_results": {"notes": ["The free electrons' plasma energy is 2.18 eV (2.2 across c and 2.1 along c). The mean ε₁ first rises through zero at 0.23 eV, but with an ε₂ of 56 that is too damped to count as a plasmon. The lowest zero that is sharp, or has little loss, is the plasmon at 18.46 eV.", "Up to 8 eV, the mean ε₂ of the transitions between bands has local peaks of 61 at 0.9 eV and 61 at 1.4 eV. It is already over 1 at 0.3 eV, the lowest energy that is looked at, so no onset is given. A clear window, in which it stays under 1 just above the plasmon, is looked for only where the plasmon lies under 5 eV.", "The absorption of a small sphere of it in water has no strong, clear peak between 0.5 and 5 eV, but rises to 58 μm² per μm³ by 5 eV. The sphere's plasmon needs ε₁ near −3.5 and a small ε₂.", "From 5.52 eV to 5.58 eV, ε₁ is negative for one polarisation and positive for another, and that is the widest of several such stretches. But to count as hyperbolic it has to be larger in size than ε₂ in both, and no such range is 0.05 eV wide. Within that stretch it comes nearest at 5.56 eV, where ε is −1.1 + 6.9i across c and 0.13 + 7.4i along c."]}, "run_times": {"this_property": ["r²SCAN single point with independent-particle optics (12 atoms, 432 k-points, 187 bands, k·p interpolation between the k-points): 3.5 min on 4 vCPUs (AMD EPYC)."]}}